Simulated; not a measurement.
{"material": "amorphous Ge₃₀As₁₁Se₅₂S₇", "family": "selector and phase-change alloys", "design": {"base": "Se", "second": "As", "second_percent": 11, "third": "S", "third_percent": 7, "fourth": "Ge", "fourth_percent": 30}, "nominal_atomic_percent": {"As": 11.0, "Ge": 30.0, "S": 7.0, "Se": 52.0}, "method": "One cell of this glass, which learned potentials quenched from the melt and DFT then relaxed. One cell's values scatter about the glass's. The melts were cooled under a load, which was chosen to bring six trial glasses near their measured densities. So fast a quench leaves more disorder than a real glass has, and the composition may really crystallise or unmix. VASP then calculated the cells in r²SCAN+rVV10 at one k-point, without spin. A cell counts as relaxed if no force is over 0.15 eV/Å. A learned potential proposes how the ions follow a strain or a field, and directions in which it slides are pinned. That can leave one cell's modulus a fifth too high. The moduli are Voigt's averages, an upper bound. Neighbours are counted within 0.4 Å of the sum of their covalent radii but not across four-membered rings, and their means are over the atoms. The mean bond length averages each kind of bond's median. The formation energy is from the elements' crystals and molecules, whose runs had their own cutoff and k-meshes, with no correction. The electrons' responses are plain r²SCAN's. The spectrum is of independent electrons on a finer mesh, with the empty bands raised by HSE06's shift. Tauc's line is fitted where α is 100,000 to 400,000 per cm. The index is at 1550 nm, from that spectrum alone. The index leaves out the defects' absorption, below the Tauc gap or under 0.25 eV in r²SCAN. A nearly gapless cell's index can be a fifth from the others'.", "check_against_measurements": {"summary": "Against measurements on chalcogenide films and glasses, this method's mean error, and its root-mean-square error in a change, were: density 3% low and 4% (32 cases, and 1 with no value); Young's modulus 14% low and 20% (32 cases); index 7% high and 11% (18 cases); dielectric constant κ 4% high and 24% (8 cases, and 2 with no value); Tauc gap 22% low and 29% (27 cases). Over amorphous materials of all sorts, they were 1% high and 2% for 50 bond lengths, and 1% high and 13% for 53 coordination numbers. Between like materials the Tauc gap did no better than predicting no change. There were too few cases to judge dielectric constant κ. No formation energy or thermal conductivity was compared.", "properties": {"density": {"bar": "met", "least_change_taken_as_resolved": "10%"}, "Young's modulus": {"bar": "missed, with an error in a change of 20%, against a bar of 13% and 44% for predicting no change", "least_change_taken_as_resolved": "22%"}, "refractive index": {"bar": "missed, with an error in a change of 11%, against a bar of 3.5% and 22% for predicting no change", "least_change_taken_as_resolved": "13%"}, "mean bond length": {"bar": "missed, with an error in a change of 2.7% among films, against a bar of 2% and 22% for predicting no change", "least_change_taken_as_resolved": "4%"}, "mean coordination number": {"bar": "missed, with an error in a change of 13% (15% among films), against a bar of 10% and 69% for predicting no change", "least_change_taken_as_resolved": "17%"}}, "failed": {"Tauc gap, between like materials": "an error in a change of 29%, against a bar of 9% and 24% for predicting no change"}}, "atoms_in_the_cell": {"As": 10, "Ge": 29, "S": 7, "Se": 50}, "density_g_per_cm3": 4.199, "youngs_modulus_gpa": 21.095, "mean_coordination": 2.688, "mean_bond_length_angstrom": 2.383, "formation_energy_ev_per_atom": -0.182, "static_dielectric_constant": 9.228, "refractive_index": 2.629, "tauc_gap_ev": 1.683, "bulk_modulus_gpa": 15.426, "shear_modulus_gpa": 8.292, "electronic_dielectric_constant": 6.658, "hse06_gap_between_levels_at_gamma_ev": 1.402, "failures": [], "structure_from_the_learned_potential": {"cubic_cell_side_angstrom": 13.962, "positions_angstrom": {"As": [[13.224, 12.713, 6.76], [10.335, 1.718, 2.362], [8.658, 9.0, 13.943], [11.489, 3.932, 2.558], [4.248, 6.955, 12.938], [5.092, 3.273, 0.41], [1.289, 4.864, 6.912], [7.013, 0.051, 6.338], [9.035, 12.722, 6.903], [10.56, 13.708, 5.193]], "Ge": [[2.469, 11.017, 10.831], [2.74, 10.816, 2.927], [1.026, 4.925, 12.607], [10.387, 12.363, 1.222], [10.133, 4.603, 9.408], [6.114, 0.048, 0.579], [0.23, 12.959, 1.489], [5.192, 7.841, 6.661], [9.325, 6.106, 1.349], [13.802, 13.151, 11.983], [12.38, 11.251, 12.72], [0.747, 13.369, 8.736], [6.687, 5.636, 9.559], [13.859, 8.574, 4.171], [0.08, 8.191, 11.649], [3.107, 4.391, 1.412], [8.449, 2.706, 1.135], [5.878, 13.304, 8.363], [3.365, 4.935, 5.607], [7.644, 2.044, 9.628], [12.025, 9.39, 6.45], [6.46, 5.687, 13.082], [12.962, 5.467, 10.009], [8.542, 9.113, 6.807], [0.24, 4.837, 4.598], [5.659, 10.834, 8.664], [3.648, 1.735, 6.63], [1.453, 13.701, 5.217], [6.489, 11.374, 1.902]], "S": [[13.922, 3.749, 11.059], [3.962, 0.522, 8.506], [12.044, 9.884, 4.248], [0.458, 7.149, 9.706], [13.83, 6.692, 13.305], [10.437, 7.914, 6.969], [5.986, 11.918, 13.753]], "Se": [[4.976, 9.852, 2.875], [7.792, 9.729, 8.978], [7.829, 2.114, 7.244], [9.476, 4.374, 13.712], [2.46, 12.228, 1.041], [1.096, 3.512, 0.525], [6.511, 3.441, 2.349], [4.027, 1.12, 0.502], [2.36, 3.779, 3.672], [7.77, 1.236, 13.354], [13.323, 6.47, 3.151], [7.259, 7.517, 5.6], [7.091, 13.837, 10.345], [9.345, 1.722, 4.525], [7.536, 6.993, 11.304], [10.115, 11.993, 12.775], [5.933, 3.544, 10.433], [12.666, 10.991, 1.195], [3.716, 0.557, 4.627], [12.09, 4.521, 8.029], [11.933, 0.731, 6.892], [3.782, 7.11, 4.87], [3.18, 5.215, 11.68], [1.915, 11.323, 5.026], [11.98, 9.316, 11.438], [1.157, 10.89, 8.945], [7.192, 7.24, 1.072], [10.921, 6.167, 11.003], [4.443, 10.063, 6.803], [8.448, 10.971, 5.364], [5.12, 3.625, 6.399], [6.775, 13.521, 2.818], [9.773, 2.539, 10.528], [9.678, 5.264, 3.507], [8.68, 10.293, 2.033], [12.48, 3.235, 4.623], [1.729, 9.563, 12.599], [10.703, 7.882, 0.567], [12.698, 13.956, 10.141], [13.849, 0.309, 3.352], [1.378, 2.484, 7.144], [1.446, 8.893, 2.433], [11.671, 11.142, 7.919], [3.479, 6.703, 1.229], [4.743, 10.29, 10.792], [0.208, 8.303, 6.495], [8.413, 5.353, 7.961], [13.383, 0.549, 13.859], [2.23, 13.215, 11.731], [4.709, 6.683, 8.682]]}}, "structure_relaxed_by_dft": {"cubic_cell_side_angstrom": 14.06, "positions_angstrom": {"As": [[13.326, 12.782, 6.849], [10.394, 1.668, 2.375], [8.652, 8.98, 0.027], [11.612, 3.858, 2.56], [4.457, 7.069, 13.045], [5.133, 3.268, 0.441], [1.279, 4.932, 6.939], [7.047, 0.036, 6.356], [9.079, 12.827, 6.972], [10.651, 13.804, 5.279]], "Ge": [[2.477, 11.092, 10.854], [2.715, 10.854, 2.961], [1.128, 5.122, 12.675], [10.544, 12.446, 1.304], [10.178, 4.592, 9.513], [6.139, 0.018, 0.671], [0.296, 13.1, 1.494], [5.245, 7.877, 6.689], [9.439, 6.053, 1.316], [13.978, 13.304, 12.044], [12.549, 11.428, 12.829], [0.75, 13.468, 8.784], [6.746, 5.63, 9.587], [13.875, 8.613, 4.195], [0.024, 8.318, 11.708], [3.213, 4.509, 1.458], [8.53, 2.697, 1.135], [5.868, 13.41, 8.372], [3.354, 4.971, 5.612], [7.633, 2.042, 9.649], [12.047, 9.474, 6.49], [6.517, 5.548, 13.118], [13.031, 5.529, 10.115], [8.581, 9.208, 6.879], [0.193, 4.879, 4.644], [5.665, 10.928, 8.691], [3.641, 1.792, 6.676], [1.421, 13.817, 5.263], [6.514, 11.39, 1.943]], "S": [[0.094, 3.884, 11.134], [4.016, 0.622, 8.573], [12.038, 9.903, 4.27], [0.303, 7.297, 9.731], [13.871, 6.795, 13.354], [10.467, 8.009, 7.108], [6.018, 11.989, 13.898]], "Se": [[4.962, 9.871, 2.859], [7.811, 9.868, 9.034], [7.821, 2.125, 7.265], [9.646, 4.312, 13.794], [2.497, 12.27, 1.071], [1.243, 3.639, 0.441], [6.619, 3.473, 2.355], [4.052, 1.115, 0.714], [2.35, 3.835, 3.686], [7.756, 1.228, 13.484], [13.367, 6.487, 3.172], [7.339, 7.581, 5.667], [7.089, 13.924, 10.368], [9.406, 1.684, 4.544], [7.611, 6.927, 11.345], [10.333, 12.324, 12.943], [5.912, 3.537, 10.407], [12.833, 11.129, 1.206], [3.706, 0.575, 4.69], [12.161, 4.501, 8.161], [12.014, 0.712, 6.993], [3.832, 7.146, 4.888], [3.207, 5.516, 11.65], [1.863, 11.425, 5.032], [12.021, 9.471, 11.618], [1.124, 10.961, 8.998], [7.283, 7.138, 1.015], [10.964, 6.142, 11.128], [4.483, 10.108, 6.821], [8.56, 11.057, 5.41], [5.126, 3.666, 6.41], [6.844, 13.529, 2.883], [9.763, 2.499, 10.575], [9.795, 5.233, 3.482], [8.668, 10.257, 2.089], [12.574, 3.21, 4.667], [1.741, 9.628, 12.621], [10.738, 7.877, 0.519], [12.765, 13.985, 10.214], [13.948, 0.311, 3.37], [1.396, 2.573, 7.309], [1.446, 8.886, 2.517], [11.749, 11.219, 7.981], [3.514, 6.82, 1.157], [4.766, 10.374, 10.822], [0.129, 8.362, 6.516], [8.497, 5.341, 8.012], [13.66, 0.622, 13.941], [2.3, 13.266, 11.826], [4.781, 6.739, 8.715]]}}, "run_times": ["melt and quench on a learned NEP in LAMMPS, and an anneal on PET-MAD-S 1.6, 6 runs (96 to 102 atoms): 746 to 1,309 s each on 4 vCPUs (AMD EPYC, Intel Xeon).", "r²SCAN+rVV10 relaxation in VASP, 6 runs (96 to 102 atoms): 587 to 2,368 s each on 16 vCPUs (AMD EPYC, Intel Xeon).", "r²SCAN response to a field in VASP, 4 runs (96 to 102 atoms): 1,325 to 2,549 s each on 16 vCPUs (AMD EPYC, Intel Xeon).", "r²SCAN+rVV10 force constants in VASP, 4 runs (96 to 102 atoms): 668 to 931 s each on 16 vCPUs (AMD EPYC, Intel Xeon).", "r²SCAN+rVV10 elastic constants in VASP, 6 runs (96 to 102 atoms): 798 to 1,647 s each on 16 vCPUs (AMD EPYC, Intel Xeon).", "HSE06 levels in VASP, 4 runs (96 to 102 atoms): 148 to 238 s each on 16 vCPUs (AMD EPYC, Intel Xeon).", "r²SCAN optical spectrum in VASP, 4 runs (96 to 102 atoms): 532 to 924 s each on 16 vCPUs (AMD EPYC, Intel Xeon)."]}